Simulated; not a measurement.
{"formula": "Zr4TiRu5", "space_group": "P4/mmm", "property": "relaxed structure and formation energy", "method": {"name": "r²SCAN", "program": "dft", "known_error": "On alloys and other crystals with few anions or none in our tests, it missed measured formation enthalpies by 0.05 eV per atom and volumes by 1.5% on average. Its competing phases and elements may have used any of our builds. Put on one zero, their energies agreed within 0.13 meV per atom in nine of ten, but about one magnetic run in fifty ended in another state."}, "notes": ["A learned potential took the relaxation's first steps, and DFT finished it. No distortion of lower symmetry was looked for, except any that an order of spins or orbitals brings, so the crystal may be unstable against one.", "The hull is built from a list of measured and predicted phases of these elements, in the same method. Most of those were relaxed by a learned potential and then loosely by DFT, which in a few left the potential's cell as it was.", "In our tests the cohesive energies of 22 transition metals missed by 0.4 eV per atom on average, and a compound carries its elements' errors in proportion.", "The states at the Fermi level are averaged over about 0.1 eV.", "A label such as Zr1 counts that element's sites, in the structure's order.", "The formation energy is relative to ω-Zr (lower in r²SCAN than its usual form), ω-Ti (lower in r²SCAN than its usual form) and hcp Ru.", "Our list of phases has no other structure of this formula, so none was compared."], "values": {"formation_energy_eV_per_atom": -0.717, "energy_above_hull_meV_per_atom": 26, "cohesive_energy_eV_per_atom": 6.61, "band_gap_eV": 0.0, "states_at_fermi_level_per_eV_per_atom": 0.26, "unenhanced_sommerfeld_coefficient_mJ_per_K2_per_mol_of_atoms": 0.61, "density_g_per_cm3": 9.11, "volume_Å3_per_atom": 16.73, "magnetic_order": "none", "dimensions_of_bonding": 3, "is_polar": false, "nearest_neighbours_Å": {"Ti–Ru": 2.72, "Zr–Ru": 2.81}, "neighbours": {"Zr1": "8 Ru at 2.81 Å, 1 Ti at 3.14 Å and 5 Zr (4 at 3.22 and 1 at 3.28 Å)", "Zr2": "8 Ru at 2.81 Å and 6 Zr (4 at 3.22 and 2 at 3.28 Å)", "Ti": "8 Ru at 2.72 Å, 2 Zr at 3.14 Å and 4 Ti at 3.22 Å", "Ru1": "8 Zr at 2.81 Å and 6 Ru (4 at 3.22 and 2 at 3.28 Å)", "Ru2": "4 Ti at 2.72 Å, 4 Zr at 2.81 Å and 6 Ru (1 at 2.98, 4 at 3.22 and 1 at 3.29 Å)", "Ru3": "8 Zr at 2.81 Å and 6 Ru (4 at 3.22, 1 at 3.28 and 1 at 3.29 Å)"}, "lowest_mixture_of_other_formulas": [{"formula": "ZrRu", "space_group": "Pm-3m", "share_of_atoms": 0.8, "formation_energy_eV_per_atom": -0.72, "structure_is_from": "the Materials Project"}, {"formula": "TiRu", "space_group": "Pm-3m", "share_of_atoms": 0.2, "formation_energy_eV_per_atom": -0.839, "structure_is_from": "the Materials Project"}], "energy_above_that_mixture_meV_per_atom": 26}, "structure": {"cell": {"a": 3.222, "c": 16.118}, "sites": [["Zr", "2g", 0, 0, 0.1946], ["Zr", "2g", 0, 0, 0.3982], ["Ti", "1a", 0, 0, 0], ["Ru", "1d", 0.5, 0.5, 0.5], ["Ru", "2h", 0.5, 0.5, 0.0924], ["Ru", "2h", 0.5, 0.5, 0.2964]], "relaxed_in": "r²SCAN", "before_relaxation": {"source": "a calculated one from the Alexandria database", "space_group": "P4/mmm", "cell": {"a": 3.236, "c": 16.223}, "sites": [["Zr", "2g", 0, 0, 0.1943], ["Zr", "2g", 0, 0, 0.3981], ["Ti", "1a", 0, 0, 0], ["Ru", "1d", 0.5, 0.5, 0.5], ["Ru", "2h", 0.5, 0.5, 0.092], ["Ru", "2h", 0.5, 0.5, 0.2963]]}}, "notes_on_the_results": {"notes": ["No lower state came from starting with parallel spins.", "Its electrons could fill whole bands, but these overlap the next by at least 1.41 eV."]}, "run_times": {"relaxation_and_ground_state": ["The learned potential PET-MAD, first guess at the structure, which DFT may not use (10 atoms): 9 s on 4 vCPUs (AMD EPYC).", "r²SCAN single point, 5 runs (10 atoms): from 11 s (256 k-points, light settings) to 20 s (512 k-points) on 4 vCPUs (AMD EPYC), summing to 81 s.", "r²SCAN relaxation, 2 runs (10 atoms): 12 s (256 k-points, 5 steps) and 12 s (512 k-points, 4 steps) on 16 vCPUs (AMD EPYC).", "r²SCAN single point with band energies (10 atoms, 288 k-points, bands at 145 k-points): 15 s on 16 vCPUs (AMD EPYC).", "Together these used 16 vCPU-minutes."]}}